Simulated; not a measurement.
{"series": "on hydroxylated hexagonal La₂O₃(0001), with 10.0 OH per nm²: Ta(NtBu)(NEt₂)₃ loses one NEt₂ after another, the first as it arrives from the gas", "what_changes": "the number of ligands already lost", "about": "These values are gathered from the members' own records, and the series may have further members that aren't given here. A pair of members is compared in the methods that have both. The methods disagree on it if two put it in opposite orders, each by more than any stated margin, and it's otherwise too close to tell if one is within that margin. Signs are counted likewise. A percentage is null where the mean size is within the margin. Agreement between methods doesn't show that they're right.", "quantities": [{"quantity": "the barrier from the lowest earlier minimum on the surface to the saddle, in eV", "methods_and_checks": ["Plane-wave PAW DFT on slabs in the DFT code, with no zero-point terms. A learned potential proposed the structures, r²SCAN+rVV10 converged them, and any other method is a single point on those. This sort of step missed our check against measurements. Against 4 measured apparent activation energies, of silanes with silica's OH and of water with Al–CH₃, with zero-point terms added, r²SCAN+rVV10 was off by 0.27 eV on average (31% of their mean size), and too low in 2. On the same structures the error was 0.26 eV (30%) in HSE06-D3(BJ), 0.28 eV (33%) in rev-vdW-DF2, 0.48 eV (56%) in RPBE. Of 5 differences over 0.3 eV between those cases, r²SCAN+rVV10 had the right sign in 3, and was off by 0.45 eV (55%) on average. One reference was measured in supercritical CO₂, and one is our slope through two measured rates. No barrier of a metal precursor, or on a nitride, was checked. As a rough test of energies, one molecule's ligand exchanges in r²SCAN+rVV10 released this share of a whole cycle's measured heat, which includes the film's condensation: 72% for Al₂O₃. RPBE has no dispersion term, so can put a state that dispersion binds, as it does a large adsorbed molecule, far too high. The methods' agreement is therefore also counted without it."], "members": [{"member": "0", "note": "Its own record lists a doubt.", "r²SCAN+rVV10": 0.32, "HSE06-D3(BJ)": 0.36, "rev-vdW-DF2": 0.25, "RPBE": 0.3, "ωB97M-V": 0.47}, {"member": "1", "note": "Its own record lists a doubt. Its step draws two distant sites together, and its energies may be far lower at a closer pair. Its largest rise ends at a product far above its lowest.", "r²SCAN+rVV10": 0.39, "HSE06-D3(BJ)": 0.46, "rev-vdW-DF2": 0.39, "RPBE": 0.79, "ωB97M-V": 0.51}], "agreement": {"margin": 0.03, "all methods but RPBE": {"on_each_member's_sign": {"agree": 2, "disagree": 0}, "on_each_pair's_order": {"agree": 1, "disagree": 0}}, "all methods": {"on_each_member's_sign": {"agree": 2, "disagree": 0}, "on_each_pair's_order": {"agree": 1, "disagree": 0}}, "HSE06-D3(BJ) against r²SCAN+rVV10": {"on_each_member's_sign": {"agree": 2, "disagree": 0}, "on_each_pair's_order": {"agree": 1, "disagree": 0}, "mean_difference": 0.055, "mean_absolute_difference_as_percent_of_the_mean_size": 15.5, "mean_absolute_difference_in_changes_between_members_as_percent_of_their_mean_size": 42.9}, "rev-vdW-DF2 against r²SCAN+rVV10": {"on_each_member's_sign": {"agree": 2, "disagree": 0}, "on_each_pair's_order": {"agree": 1, "disagree": 0}, "mean_difference": -0.035, "mean_absolute_difference_as_percent_of_the_mean_size": 9.9, "mean_absolute_difference_in_changes_between_members_as_percent_of_their_mean_size": 100.0}, "ωB97M-V against r²SCAN+rVV10": {"on_each_member's_sign": {"agree": 2, "disagree": 0}, "on_each_pair's_order": {"agree": 1, "disagree": 0}, "mean_difference": 0.135, "mean_absolute_difference_as_percent_of_the_mean_size": 38.0, "mean_absolute_difference_in_changes_between_members_as_percent_of_their_mean_size": 42.9}, "RPBE against r²SCAN+rVV10": {"on_each_member's_sign": {"agree": 2, "disagree": 0}, "on_each_pair's_order": {"agree": 1, "disagree": 0}, "mean_difference": 0.19, "mean_absolute_difference_as_percent_of_the_mean_size": 59.2, "mean_absolute_difference_in_changes_between_members_as_percent_of_their_mean_size": 600.0}}}, {"quantity": "the largest rise on the whole way from the reactants to the products, any desorption included, in eV", "methods_and_checks": ["Plane-wave PAW DFT on slabs in the DFT code, with no zero-point terms. A learned potential proposed the structures, r²SCAN+rVV10 converged them, and any other method is a single point on those. This sort of step missed our check against measurements. Against 4 measured apparent activation energies, of silanes with silica's OH and of water with Al–CH₃, with zero-point terms added, r²SCAN+rVV10 was off by 0.27 eV on average (31% of their mean size), and too low in 2. On the same structures the error was 0.26 eV (30%) in HSE06-D3(BJ), 0.28 eV (33%) in rev-vdW-DF2, 0.48 eV (56%) in RPBE. Of 5 differences over 0.3 eV between those cases, r²SCAN+rVV10 had the right sign in 3, and was off by 0.45 eV (55%) on average. One reference was measured in supercritical CO₂, and one is our slope through two measured rates. No barrier of a metal precursor, or on a nitride, was checked. As a rough test of energies, one molecule's ligand exchanges in r²SCAN+rVV10 released this share of a whole cycle's measured heat, which includes the film's condensation: 72% for Al₂O₃. RPBE has no dispersion term, so can put a state that dispersion binds, as it does a large adsorbed molecule, far too high. The methods' agreement is therefore also counted without it."], "members": [{"member": "0", "note": "Its own record lists a doubt.", "r²SCAN+rVV10": 0.32, "HSE06-D3(BJ)": 0.36, "rev-vdW-DF2": 0.25, "RPBE": 2.32, "ωB97M-V": 0.47}, {"member": "1", "note": "Its own record lists a doubt. Its step draws two distant sites together, and its energies may be far lower at a closer pair. Its largest rise ends at a product far above its lowest.", "r²SCAN+rVV10": 1.19, "HSE06-D3(BJ)": 1.24, "rev-vdW-DF2": 1.01, "RPBE": 0.79, "ωB97M-V": 1.38}], "agreement": {"margin": 0.03, "all methods but RPBE": {"on_each_member's_sign": {"agree": 2, "disagree": 0}, "on_each_pair's_order": {"agree": 1, "disagree": 0}}, "all methods": {"on_each_member's_sign": {"agree": 2, "disagree": 0}, "on_each_pair's_order": {"agree": 0, "disagree": 1}}, "HSE06-D3(BJ) against r²SCAN+rVV10": {"on_each_member's_sign": {"agree": 2, "disagree": 0}, "on_each_pair's_order": {"agree": 1, "disagree": 0}, "mean_difference": 0.045, "mean_absolute_difference_as_percent_of_the_mean_size": 6.0, "mean_absolute_difference_in_changes_between_members_as_percent_of_their_mean_size": 1.1}, "rev-vdW-DF2 against r²SCAN+rVV10": {"on_each_member's_sign": {"agree": 2, "disagree": 0}, "on_each_pair's_order": {"agree": 1, "disagree": 0}, "mean_difference": -0.125, "mean_absolute_difference_as_percent_of_the_mean_size": 16.6, "mean_absolute_difference_in_changes_between_members_as_percent_of_their_mean_size": 12.6}, "ωB97M-V against r²SCAN+rVV10": {"on_each_member's_sign": {"agree": 2, "disagree": 0}, "on_each_pair's_order": {"agree": 1, "disagree": 0}, "mean_difference": 0.17, "mean_absolute_difference_as_percent_of_the_mean_size": 22.5, "mean_absolute_difference_in_changes_between_members_as_percent_of_their_mean_size": 4.6}, "RPBE against r²SCAN+rVV10": {"on_each_member's_sign": {"agree": 2, "disagree": 0}, "on_each_pair's_order": {"agree": 0, "disagree": 1}, "mean_difference": 0.8, "mean_absolute_difference_as_percent_of_the_mean_size": 158.9, "mean_absolute_difference_in_changes_between_members_as_percent_of_their_mean_size": 275.9}}}, {"quantity": "the reaction energy, in eV", "methods_and_checks": ["Plane-wave PAW DFT on slabs in the DFT code, with no zero-point terms. A learned potential proposed the structures, r²SCAN+rVV10 converged them, and any other method is a single point on those. This sort of step missed our check against measurements. Against 4 measured apparent activation energies, of silanes with silica's OH and of water with Al–CH₃, with zero-point terms added, r²SCAN+rVV10 was off by 0.27 eV on average (31% of their mean size), and too low in 2. On the same structures the error was 0.26 eV (30%) in HSE06-D3(BJ), 0.28 eV (33%) in rev-vdW-DF2, 0.48 eV (56%) in RPBE. Of 5 differences over 0.3 eV between those cases, r²SCAN+rVV10 had the right sign in 3, and was off by 0.45 eV (55%) on average. One reference was measured in supercritical CO₂, and one is our slope through two measured rates. No barrier of a metal precursor, or on a nitride, was checked. As a rough test of energies, one molecule's ligand exchanges in r²SCAN+rVV10 released this share of a whole cycle's measured heat, which includes the film's condensation: 72% for Al₂O₃. RPBE has no dispersion term, so can put a state that dispersion binds, as it does a large adsorbed molecule, far too high. The methods' agreement is therefore also counted without it."], "members": [{"member": "0", "note": "Its own record lists a doubt.", "r²SCAN+rVV10": -2.27, "HSE06-D3(BJ)": -2.62, "rev-vdW-DF2": -1.93, "RPBE": -0.28, "ωB97M-V": -2.33}, {"member": "1", "note": "Its own record lists a doubt. Its step draws two distant sites together, and its energies may be far lower at a closer pair. Its largest rise ends at a product far above its lowest.", "r²SCAN+rVV10": 0.29, "HSE06-D3(BJ)": 0.32, "rev-vdW-DF2": 0.16, "RPBE": -1.16, "ωB97M-V": 0.37}], "agreement": {"margin": 0.03, "all methods but RPBE": {"on_each_member's_sign": {"agree": 2, "disagree": 0}, "on_each_pair's_order": {"agree": 1, "disagree": 0}}, "all methods": {"on_each_member's_sign": {"agree": 1, "disagree": 1}, "on_each_pair's_order": {"agree": 0, "disagree": 1}}, "HSE06-D3(BJ) against r²SCAN+rVV10": {"on_each_member's_sign": {"agree": 2, "disagree": 0}, "on_each_pair's_order": {"agree": 1, "disagree": 0}, "mean_difference": -0.16, "mean_absolute_difference_as_percent_of_the_mean_size": 14.8, "mean_absolute_difference_in_changes_between_members_as_percent_of_their_mean_size": 14.8}, "rev-vdW-DF2 against r²SCAN+rVV10": {"on_each_member's_sign": {"agree": 2, "disagree": 0}, "on_each_pair's_order": {"agree": 1, "disagree": 0}, "mean_difference": 0.105, "mean_absolute_difference_as_percent_of_the_mean_size": 18.4, "mean_absolute_difference_in_changes_between_members_as_percent_of_their_mean_size": 18.4}, "ωB97M-V against r²SCAN+rVV10": {"on_each_member's_sign": {"agree": 2, "disagree": 0}, "on_each_pair's_order": {"agree": 1, "disagree": 0}, "mean_difference": 0.01, "mean_absolute_difference_as_percent_of_the_mean_size": 5.5, "mean_absolute_difference_in_changes_between_members_as_percent_of_their_mean_size": 5.5}, "RPBE against r²SCAN+rVV10": {"on_each_member's_sign": {"agree": 1, "disagree": 1}, "on_each_pair's_order": {"agree": 0, "disagree": 1}, "mean_difference": 0.27, "mean_absolute_difference_as_percent_of_the_mean_size": 134.4, "mean_absolute_difference_in_changes_between_members_as_percent_of_their_mean_size": 134.4}}}]}